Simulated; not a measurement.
{"material": "Rh(001) on TiSi₂(111) (C54 structure)", "family": "metal films on ceramics with which they would react", "design": {"metal": "Rh(001)", "substrate": "TiSi2(111)"}, "interface": "Rh(001) on TiSi₂(111) (C54 structure)", "metal_structure": "fcc", "model": "A clean film on a clean face, at 0 K. It is strained to a common cell with at least six of its atoms to a layer, and never to a smaller one or a multiple of that, even where the two lattices match, so it usually meets the face at many different sites. The work of adhesion is the work to part them, or twice the metal's surface energy if that is less. The contact angle follows from it by the Young–Dupré equation.", "method": "r²SCAN+rVV10 with PAW at 450 eV, in the DFT code. The learned potential PET-MAD searched for the face's reconstruction and the film's placing, and DFT relaxed the lowest that it found, with the ceramic's lower half held and the film's outer layers rigid. There is no dipole correction. Each material's crystal and surface energy, and an insulator's band edges, were calculated once beforehand, and aren't among this design's timed runs.", "check_against_measurements": {"summary": "This method failed its check. On 45 pairs that would react, changes in the work of adhesion were 1.3 J/m² from those of liquid drops, mostly read at second hand, where 0.45 was allowed and predicting none gives 0.94. Under half of the large changes had the right sign. The drops' works were divided by 0.78, for temperature. A real drop lies on the products of its reaction, while this film lies on the unreacted crystal. The angle was not scored, and the height and any barrier are unchecked.", "properties": {}}, "work_of_adhesion_J_per_m2": 5.06, "work_to_part_J_per_m2": 5.06, "work_to_part_before_sides_relax_J_per_m2": 6.21, "work_to_part_by_PET_MAD_J_per_m2": 4.44, "given_back_as_sides_relax_J_per_m2": {"film": 0.55, "ceramic": 0.61}, "contact_angle_degrees": 50, "metal_surface_energy_J_per_m2": 3.08, "ceramic_surface_energy_mean_of_both_faces_J_per_m2": 1.87, "first_layer_above_highest_ceramic_atom_angstrom": 1.26, "first_layer_to_nearest_ceramic_atom": {"Rh–Si": {"least_angstrom": 2.2, "mean_angstrom": 2.3, "film_atoms": 13, "film_atoms_near_the_least": 13, "near_means_within_angstrom": 0.35}, "Rh–Ti": {"least_angstrom": 2.63, "mean_angstrom": 2.92, "film_atoms": 13, "film_atoms_near_the_least": 8, "near_means_within_angstrom": 0.35}}, "in_the_top_angstrom_of_a_cell_of_the_bare_face": "2 Si and 1 Ti", "area_angstrom2": 89.8, "film_principal_strains": [0.0066, -0.0432], "angle_as_laid_between_film_shortest_in_plane_bond_and_face_shortest_repeat_degrees": 7.8, "k_mesh": [4, 2, 1], "crystals": ["TiSi₂ is indexed in Fddd, with a = 4.771 Å, b = 8.210 Å, c = 8.514 Å, as DFT relaxed it. It started from the Crystallography Open Database's entry 1532210, which PET-MAD relaxed first."], "structure_relaxed_by_PET_MAD": {"cell_angstrom": [[-3.549, 4.73, 0.0], [-11.892, -9.46, 0.0], [0.0, 0.0, 28.539]], "elements": ["Si", "Si", "Si", "Si", "Si", "Si", "Si", "Si", "Ti", "Ti", "Ti", "Ti", "Ti", "Ti", "Ti", "Ti", "Si", "Si", "Si", "Si", "Si", "Si", "Si", "Si", "Si", "Si", "Si", "Si", "Si", "Si", "Si", "Si", "Ti", "Ti", "Ti", "Ti", "Ti", "Ti", "Ti", "Ti", "Si", "Si", "Si", "Si", "Si", "Si", "Si", "Si", "Si", "Si", "Si", "Si", "Si", "Si", "Si", "Si", "Ti", "Ti", "Ti", "Ti", "Ti", "Ti", "Ti", "Ti", "Si", "Si", "Si", "Si", "Si", "Si", "Si", "Si", "Rh", "Rh", "Rh", "Rh", "Rh", "Rh", "Rh", "Rh", "Rh", "Rh", "Rh", "Rh", "Rh", "Rh", "Rh", "Rh", "Rh", "Rh", "Rh", "Rh", "Rh", "Rh", "Rh", "Rh", "Rh", "Rh", "Rh", "Rh", "Rh", "Rh", "Rh", "Rh", "Rh", "Rh", "Rh", "Rh", "Rh", "Rh", "Rh", "Rh", "Rh", "Rh", "Rh", "Rh", "Rh", "Rh", "Rh", "Rh", "Rh", "Rh", "Rh", "Rh"], "positions_angstrom": [[-9.618, -2.09, 5.5], [-4.87, -2.09, 5.5], [-3.672, 2.64, 5.5], [-10.816, -6.82, 5.5], [-8.339, -4.016, 6.138], [-7.14, 0.714, 6.138], [-2.392, 0.714, 6.138], [-13.086, -4.016, 6.138], [-7.182, -1.746, 6.47], [-2.434, -1.746, 6.47], [-13.128, -6.477, 6.47], [-8.38, -6.477, 6.47], [-6.009, -4.522, 7.251], [-4.811, 0.208, 7.251], [-11.955, -9.253, 7.251], [-10.757, -4.522, 7.251], [-9.552, -2.315, 7.841], [-4.804, -2.315, 7.841], [-3.605, 2.415, 7.841], [-10.75, -7.046, 7.841], [-7.161, -0.378, 8.609], [-2.413, -0.378, 8.609], [-13.107, -5.108, 8.609], [-8.36, -5.108, 8.609], [-7.238, -2.9, 8.888], [-6.039, 1.83, 8.888], [-13.184, -7.63, 8.888], [-11.986, -2.9, 8.888], [-9.595, -0.939, 9.843], [-4.847, -0.939, 9.843], [-3.648, 3.791, 9.843], [-10.793, -5.669, 9.843], [-9.564, -3.48, 10.164], [-4.817, -3.48, 10.164], [-3.618, 1.25, 10.164], [-10.763, -8.21, 10.164], [-7.168, -1.562, 11.076], [-2.453, -1.582, 11.133], [-13.173, -6.302, 11.103], [-8.401, -6.273, 11.032], [-7.148, -4.078, 11.38], [-5.936, 0.619, 11.493], [-1.222, 0.62, 11.468], [-11.928, -4.093, 11.324], [-9.491, -2.154, 12.249], [-4.788, -2.194, 12.397], [-3.619, 2.555, 12.441], [-10.778, -6.872, 12.344], [-9.636, -4.67, 12.542], [-8.381, 0.051, 12.637], [-3.645, 0.031, 12.756], [-14.402, -4.641, 12.66], [-7.265, -2.777, 13.521], [-6.053, 1.998, 13.586], [-13.203, -7.424, 13.518], [-12.068, -2.719, 13.291], [-5.967, -0.591, 13.994], [-1.241, -0.511, 14.077], [-11.99, -5.192, 13.836], [-7.185, -5.294, 13.714], [-9.797, -3.256, 14.572], [-5.082, -3.425, 14.905], [-3.662, 1.405, 14.987], [-10.639, -7.911, 14.813], [-8.326, -1.255, 15.02], [-3.586, -1.255, 15.35], [-14.282, -5.716, 15.22], [-10.443, -5.332, 15.801], [-7.894, -4.223, 15.819], [-6.21, 1.05, 15.873], [-12.935, -7.939, 15.846], [-11.83, -2.104, 15.523], [-17.675, -4.774, 16.967], [-20.238, -4.979, 17.151], [-12.615, -1.418, 17.502], [-15.259, -1.8, 17.281], [-17.909, -2.131, 17.298], [-16.885, -7.106, 17.274], [-7.761, 2.0, 17.304], [-10.308, 1.619, 17.368], [-13.132, 1.175, 17.272], [-12.276, -4.026, 16.695], [-14.876, -4.368, 17.168], [-10.96, 4.099, 17.057], [-9.996, -1.049, 16.685], [-15.901, -5.712, 19.267], [-18.536, -6.054, 19.249], [-11.032, -2.45, 19.242], [-13.769, -2.859, 19.233], [-16.41, -3.212, 19.23], [-19.05, -3.559, 19.19], [-6.244, 0.852, 19.209], [-8.873, 0.455, 19.179], [-11.498, 0.117, 19.233], [-14.207, -0.244, 19.257], [-16.79, -0.616, 19.172], [-9.299, 3.067, 19.262], [-11.968, 2.68, 19.189], [-17.472, -4.622, 21.145], [-20.121, -4.985, 21.145], [-12.626, -1.347, 21.145], [-15.274, -1.711, 21.145], [-17.923, -2.074, 21.145], [-17.022, -7.169, 21.145], [-7.779, 1.928, 21.145], [-10.427, 1.564, 21.145], [-13.076, 1.2, 21.145], [-12.175, -3.894, 21.145], [-14.824, -4.258, 21.145], [-10.878, 4.111, 21.145], [-9.977, -0.983, 21.145], [-15.923, -5.713, 23.039], [-18.572, -6.077, 23.039], [-11.076, -2.438, 23.039], [-13.725, -2.802, 23.039], [-16.373, -3.166, 23.039], [-19.022, -3.53, 23.039], [-6.229, 0.836, 23.039], [-8.878, 0.473, 23.039], [-11.526, 0.109, 23.039], [-14.175, -0.255, 23.039], [-16.824, -0.619, 23.039], [-9.328, 3.02, 23.039], [-11.977, 2.656, 23.039]]}, "structure_relaxed_by_DFT": {"cell_angstrom": [[-3.549, 4.73, 0.0], [-11.892, -9.46, 0.0], [0.0, 0.0, 28.539]], "elements": ["Si", "Si", "Si", "Si", "Si", "Si", "Si", "Si", "Ti", "Ti", "Ti", "Ti", "Ti", "Ti", "Ti", "Ti", "Si", "Si", "Si", "Si", "Si", "Si", "Si", "Si", "Si", "Si", "Si", "Si", "Si", "Si", "Si", "Si", "Ti", "Ti", "Ti", "Ti", "Ti", "Ti", "Ti", "Ti", "Si", "Si", "Si", "Si", "Si", "Si", "Si", "Si", "Si", "Si", "Si", "Si", "Si", "Si", "Si", "Si", "Ti", "Ti", "Ti", "Ti", "Ti", "Ti", "Ti", "Ti", "Si", "Si", "Si", "Si", "Si", "Si", "Si", "Si", "Rh", "Rh", "Rh", "Rh", "Rh", "Rh", "Rh", "Rh", "Rh", "Rh", "Rh", "Rh", "Rh", "Rh", "Rh", "Rh", "Rh", "Rh", "Rh", "Rh", "Rh", "Rh", "Rh", "Rh", "Rh", "Rh", "Rh", "Rh", "Rh", "Rh", "Rh", "Rh", "Rh", "Rh", "Rh", "Rh", "Rh", "Rh", "Rh", "Rh", "Rh", "Rh", "Rh", "Rh", "Rh", "Rh", "Rh", "Rh", "Rh", "Rh", "Rh", "Rh"], "positions_angstrom": [[-9.618, -2.09, 5.5], [-4.87, -2.09, 5.5], [-3.672, 2.64, 5.5], [-10.816, -6.82, 5.5], [-8.339, -4.016, 6.138], [-7.14, 0.714, 6.138], [-2.392, 0.714, 6.138], [-13.086, -4.016, 6.138], [-7.182, -1.746, 6.47], [-2.434, -1.746, 6.47], [-13.128, -6.477, 6.47], [-8.38, -6.477, 6.47], [-6.009, -4.522, 7.251], [-4.811, 0.208, 7.251], [-11.955, -9.253, 7.251], [-10.757, -4.522, 7.251], [-9.552, -2.315, 7.841], [-4.804, -2.315, 7.841], [-3.605, 2.415, 7.841], [-10.75, -7.046, 7.841], [-7.161, -0.378, 8.609], [-2.413, -0.378, 8.609], [-13.107, -5.108, 8.609], [-8.36, -5.108, 8.609], [-7.238, -2.9, 8.888], [-6.039, 1.83, 8.888], [-13.184, -7.63, 8.888], [-11.986, -2.9, 8.888], [-9.595, -0.939, 9.843], [-4.847, -0.939, 9.843], [-3.648, 3.791, 9.843], [-10.793, -5.669, 9.843], [-9.564, -3.48, 10.164], [-4.817, -3.48, 10.164], [-3.618, 1.25, 10.164], [-10.763, -8.21, 10.164], [-7.188, -1.555, 11.075], [-2.474, -1.567, 11.12], [-13.192, -6.287, 11.09], [-8.418, -6.276, 11.03], [-7.178, -4.077, 11.377], [-5.963, 0.638, 11.476], [-1.235, 0.632, 11.462], [-11.934, -4.098, 11.319], [-9.521, -2.161, 12.24], [-4.805, -2.194, 12.387], [-3.646, 2.57, 12.422], [-10.799, -6.851, 12.329], [-9.637, -4.657, 12.572], [-8.386, 0.045, 12.664], [-3.655, 0.04, 12.763], [-14.404, -4.635, 12.663], [-7.267, -2.786, 13.517], [-6.05, 1.98, 13.602], [-13.2, -7.42, 13.513], [-12.083, -2.735, 13.272], [-5.986, -0.603, 13.956], [-1.261, -0.502, 14.042], [-11.998, -5.201, 13.846], [-7.186, -5.318, 13.707], [-9.843, -3.229, 14.618], [-5.095, -3.45, 14.923], [-3.668, 1.402, 15.005], [-10.627, -7.905, 14.801], [-8.277, -1.292, 15.062], [-3.48, -1.291, 15.397], [-14.274, -5.715, 15.202], [-10.414, -5.345, 15.781], [-7.81, -4.117, 15.727], [-6.197, 0.959, 15.887], [-12.913, -7.944, 15.828], [-11.884, -2.028, 15.469], [-17.597, -4.762, 16.996], [-20.161, -5.013, 17.147], [-12.606, -1.412, 17.506], [-15.266, -1.782, 17.26], [-17.913, -2.12, 17.278], [-16.901, -7.138, 17.26], [-7.761, 1.944, 17.305], [-10.295, 1.583, 17.395], [-13.076, 1.17, 17.232], [-12.205, -3.978, 16.659], [-14.81, -4.342, 17.163], [-10.919, 4.051, 17.103], [-10.003, -1.037, 16.631], [-15.888, -5.736, 19.224], [-18.524, -6.066, 19.224], [-11.012, -2.468, 19.219], [-13.735, -2.861, 19.226], [-16.37, -3.216, 19.195], [-19.017, -3.564, 19.194], [-6.206, 0.825, 19.186], [-8.842, 0.434, 19.194], [-11.469, 0.087, 19.222], [-14.183, -0.252, 19.219], [-16.783, -0.617, 19.171], [-9.279, 3.028, 19.24], [-11.955, 2.654, 19.182], [-17.444, -4.64, 21.12], [-20.092, -5.004, 21.12], [-12.597, -1.365, 21.12], [-15.245, -1.729, 21.12], [-17.894, -2.093, 21.12], [-16.993, -7.187, 21.12], [-7.75, 1.91, 21.12], [-10.398, 1.546, 21.12], [-13.047, 1.182, 21.12], [-12.146, -3.912, 21.12], [-14.795, -4.276, 21.12], [-10.849, 4.093, 21.12], [-9.948, -1.001, 21.12], [-15.894, -5.732, 23.014], [-18.543, -6.095, 23.014], [-11.047, -2.457, 23.014], [-13.696, -2.821, 23.014], [-16.344, -3.184, 23.014], [-18.993, -3.548, 23.014], [-6.2, 0.818, 23.014], [-8.849, 0.454, 23.014], [-11.498, 0.09, 23.014], [-14.146, -0.274, 23.014], [-16.795, -0.637, 23.014], [-9.299, 3.001, 23.014], [-11.948, 2.637, 23.014]]}, "notes_on_the_results": {"warnings": ["The ceramic itself would cleave for less than the work of adhesion, at 3.74 J/m².", "By PET-MAD's energies of known phases, these two would react, by 0.63 eV an atom. This is their contact before any new phase has grown."]}, "run_times": ["search of a film's placings with PET-MAD (124 atoms): 194 s on 16 vCPUs (Intel Xeon).", "r²SCAN+rVV10 relaxation of a slab, 5 runs (52 to 124 atoms): 61 to 789 s each on 16 vCPUs (Intel Xeon)."]}